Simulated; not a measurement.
{"formula": "ZnCr5Se8", "space_group": "F-43m", "property": "band gap", "method": {"name": "HSE06, without phonons or spin–orbit coupling", "program": "The DFT code, with its own PAW data", "known_error": "In our tests on 44 magnetic insulators of 3d metals, HSE06 missed the measured gap, mostly an edge of absorption, by 0.7 eV on average, and was usually too wide."}, "notes": ["HSE06 can open a false gap in a magnetic chalcogenide, pnictide or intermetallic compound of V, Cr, Fe, Co or Ni that is really a metal, or make a real gap far too wide: in one of our tests three times the measured one.", "The remaining notes are on the crystal's structure and ground state.", "Without a U, r²SCAN can turn an insulating sulfide or selenide with moments into a metal, as r²SCAN did GaV₄S₈ in our tests, though most such metals had no gap in HSE06 either.", "r²SCAN can give a metal moments that are too large, or that the real one lacks, and can choose the wrong order.", "r²SCAN's large moments on Cr made several metals' volumes over 5% too large in our tests."], "caution": "The crystal's structure or ground state is in some doubt; see the notes after the results.", "values": {"band_gap_eV": 0.22, "gap_type": null, "least_direct_gap_eV": null}, "structure": {"cell": {"a": 10.573}, "sites": [["Zn", "4a", 0, 0, 0], ["Cr", "4c", 0.25, 0.25, 0.25], ["Cr", "16e", 0.625, 0.625, 0.625], ["Se", "16e", 0.3847, 0.3847, 0.3847], ["Se", "16e", 0.8656, 0.8656, 0.8656]], "relaxed_in": "r²SCAN", "starting_structure": "a calculated one from the Alexandria database"}, "ground_state": {"method": "r²SCAN", "program": "dft", "energy_above_hull_meV_per_atom": 27, "band_gap_eV": 0.0, "magnetic_order": "ferromagnetic"}, "notes_on_the_results": {"notes": ["By itself the majority spin has a gap of 0.22 eV, and the minority spin one of 2.09.", "The band edges were sought over the whole zone, but the least direct gap wasn't.", "HSE06's state is the lowest that the DFT code found in a search among other orbitals, spin states and valences, in the ground state's cell and magnetic order.", "It lies 15 meV per atom below the state that HSE06 reaches without a search, which has no gap.", "Its electrons have less symmetry than the structure, which wasn't relaxed in that state.", "A distortion would probably widen the gap.", "The search can miss a lower state, and doesn't try orders of the charges or orbitals that need a larger cell.", "The gap is from a k-mesh of 64 points, and changes by under 1% on one of 216.", "The remaining notes are on the crystal's structure and ground state.", "The gap depends on the magnetic order: on the k-points of the final runs in r²SCAN, an order with opposed spins at +19.4 meV per Cr has a gap of about 0.4 eV, where the given order has none.", "The Cr ions lie on a symmetry axis and, by a rough count from the net moment, may have their d level partly filled, and no run started from a Jahn–Teller distortion that alternates from ion to ion. So r²SCAN could have missed a gap that needs such a distortion, or an order of the orbitals or charges.", "The ground state's Fermi level lies about 0.4 eV below a gap of about 0.3 eV, with 1 hole between them for every 14 atoms."]}, "run_times": {"this_property": ["HSE06 single point (14 atoms, 4×4×4 k-mesh, spin-polarised): 2.5 min on 16 vCPUs (Intel Xeon).", "HSE06 search for a lower state of the electrons (14 atoms, 4×4×4 k-mesh, spin-polarised): 66 min on 16 vCPUs (Intel Xeon).", "HSE06 single point with a search for the band edges (14 atoms, 4×4×4 k-mesh, spin-polarised): 3.7 min on 16 vCPUs (Intel Xeon).", "HSE06 single point with a search for the band edges, on a denser k-mesh (14 atoms, 6×6×6 k-mesh, spin-polarised): 7.1 min on 16 vCPUs (Intel Xeon).", "Together these used 21 vCPU-hours."]}}